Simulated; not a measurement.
{"formula": "In4Te3", "space_group": "Pnnm", "property": "relaxed structure and ground state", "method": {"name": "HSEsol", "program": "dft", "in_general": "The crystal is relaxed with density functional theory in a plane-wave PAW code, using HSEsol, a hybrid of PBEsol with a quarter of exact exchange at short range, with spin. DFT starts from a learned potential's guess (PET-MAD or PET-OMat) where that lies near the starting structure, and from the starting structure too where the guess goes far. A few collinear magnetic orders are tried wherever a moment survives, and the relaxation keeps the starting symmetry unless such an order lowers it. All this is at 0 K, for perfectly ordered crystals, without zero-point energy, spin–orbit coupling, a Hubbard U or long-range dispersion forces. Here r²SCAN relaxes each crystal first and searches its magnetic orders. HSEsol then relaxes it again on a coarser k-mesh, and its energy is corrected to the usual mesh by the change that r²SCAN shows between the two. In HSE06, where we tested it, that leaves an error of about 2 meV per atom in an insulator, and up to 20 in a metal. Where both functionals give a crystal no moments and a gap of over 0.15 eV, and r²SCAN shows that the coarser mesh displaces its structure, that is corrected in the same way.", "caveats": ["Spin–orbit coupling, which is left out, may narrow or close this gap. In our tests on 257 tellurides, pooled over methods from PBE and r²SCAN to hybrids and G₀W₀, it took 0.2 eV off the gap in the median, and up to 0.6.", "HSEsol keeps HSE06's screening length, which HSE06's authors chose partly by its agreement with 13 solids' measured band gaps, and this crystal may have been among them."]}, "structure": {"cell": {"a": 12.697, "b": 15.592, "c": 4.423}, "sites": [["In", "4g", 0.027, 0.1848, 0], ["In", "4g", 0.1043, 0.4283, 0], ["In", "4g", 0.1465, 0.0365, 0], ["In", "4g", 0.1538, 0.714, 0], ["Te", "4g", 0.352, 0.4238, 0], ["Te", "4g", 0.361, 0.096, 0], ["Te", "4g", 0.3614, 0.7752, 0]], "relaxed_in": "HSEsol", "starting_structure": "a measured one from the Crystallography Open Database", "before_relaxation": {"space_group": "Pnnm", "cell": {"a": 12.756, "b": 15.63, "c": 4.441}, "sites": [["In", "4g", 0.0248, 0.1831, 0], ["In", "4g", 0.1019, 0.4276, 0], ["In", "4g", 0.1459, 0.036, 0], ["In", "4g", 0.1551, 0.7154, 0], ["Te", "4g", 0.3519, 0.4223, 0], ["Te", "4g", 0.3605, 0.0965, 0], ["Te", "4g", 0.3626, 0.7739, 0]]}}, "values": {"volume_Å3_per_atom": 31.28, "density_g_per_cm3": 6.39, "formation_energy_eV_per_atom": -0.353, "band_gap_eV": 0.5, "least_direct_gap_eV": 0.52, "magnetic_order": "none"}, "measured": ["Measured at an unlisted temperature: a = 12.756 Å, b = 15.630 Å and c = 4.441 Å (Hogg and Sutherland, Acta Crystallographica B 29, 2483, 1973; COD 2106339). The relaxed volume is 1.1% smaller. In the measured cell, the relaxed fractional coordinates put every atom within 0.04 Å of its measured place."], "notes_on_the_results": {"notes": ["Relaxed In₄Te₃: space group Pnnm, 28 atoms in the primitive cell, 31.28 Å³ per atom, 6.39 g/cm³", "Neighbours: In1 has 2 In at 2.77 and 2.79 Å and 4 Te (2 at 2.98 and 2 at 3.56 Å) [InTe₄, flat, with angles of 77, 93, 96 and 169°]. In2 has 5 Te (1 at 3.15, 2 at 3.28 and 2 at 3.45 Å) and 1 In at 3.47 Å [2 more Te at 3.82 Å]. In3 and In4 have 1 In at 2.77 to 2.79 Å and 3 Te at 2.80 to 2.88 Å [InTe₃, with angles of 100, 101, 103 and 106°]. Te1 has 5 In (2 at 2.83, 1 at 3.15 and 2 at 3.56 Å). Te2 has 5 In (3 at 2.88 and 2 at 3.45 Å). Te3 has 5 In (1 at 2.80, 2 at 2.98 and 2 at 3.28 Å).", "DFT ends in this structure both from the starting structure and from a learned potential's guess. Those two relaxations were in r²SCAN, from whose result HSEsol went on.", "Formation energy: −0.353 eV per atom, from tetragonal In (space group I4/mmm) and trigonal Te (space group P3_121).", "Magnetism: no moments.", "r²SCAN had relaxed the crystal to 33.19 Å³ per atom.", "Band gap (HSEsol): 0.50 eV, indirect, from a point near k = (0.08, 0, 0) to a point near k = (0, 0.07, 0). At their nearest, the two edges' k-points lie 0.05 Å⁻¹ apart. The least direct gap is 0.52 eV, at a point near k = (0, 0.07, 0). Spin–orbit coupling, which is left out, may narrow or close this gap. In our tests on 257 tellurides, pooled over methods from PBE and r²SCAN to hybrids and G₀W₀, it took 0.2 eV off the gap in the median, and up to 0.6. On this structure r²SCAN's gap is 0.40 eV, and its least direct gap is 0.42 eV. Here k is in the reciprocal axes of the conventional cell."]}, "run_times": {"this_calculation": ["The learned potential PET-MAD, first guess at the structure, which DFT may not use (28 atoms): 17 s on 4 vCPUs (AMD EPYC).", "r²SCAN single point, 6 runs (28 atoms, 12 k-points): from 20 s to 85 s (spin-polarised) on 4 vCPUs, summing to 4.4 min.", "r²SCAN single point, 2 runs (28 atoms, 48 k-points): 15 to 20 s each on 16 vCPUs.", "r²SCAN relaxation, 6 runs (28 atoms): from 20 s (12 k-points, 4 steps) to 59 s (24 k-points, 9 steps) on 16 vCPUs (Intel Xeon), summing to 4.1 min.", "HSEsol relaxation (28 atoms, 12 k-points, 8 steps): 38 min on 32 vCPUs (Intel Xeon).", "HSEsol single point (28 atoms, 12 k-points): 5.0 min on 32 vCPUs (Intel Xeon).", "r²SCAN single point with band energies, 4 runs (28 atoms, 32 k-points): from 14 s (bands at 8 k-points) to 36 s (bands at 52 k-points) on 16 vCPUs (Intel Xeon), summing to 81 s.", "HSEsol single point with band energies (28 atoms, 10 k-points, bands at 3 k-points): 3.5 min on 32 vCPUs (AMD EPYC).", "Together these used 27 vCPU-hours."]}}